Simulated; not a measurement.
{"formula": "Mo3N2", "space_group": "R-3m", "property": "electric field gradients and quadrupole couplings", "method": {"name": "r²SCAN", "program": "dft", "known_error": "In our tests on 74 crystals, 83 quadrupole couplings of various elements lay typically 10% from the measured ones, and within 25% four times in five, though small ones can be far off."}, "notes": ["The gradients are for atoms at rest. Vzz is the tensor's principal value of largest size. A coupling is the size of eQVzz/h, for the isotope's tabulated quadrupole moment Q (Stone, IAEA, INDC(NDS)-0833, 2021). A site's number counts its element's sites in the structure's order."], "caution": "Some of these results are doubtful; see the notes after them.", "structure": {"cell": {"a": 2.851, "c": 23.88}, "sites": [["Mo", "3a", 0, 0, 0], ["Mo", "6c", 0, 0, 0.1178], ["N", "6c", 0, 0, 0.2724]], "relaxed_in": "r²SCAN", "starting_structure": "a calculated one from the Open Quantum Materials Database"}, "values": {"sites": {"Mo1": {"Vzz_1e21_V_per_m2": -0.8, "asymmetry": 0.0, "isotope": "95Mo", "quadrupole_coupling_size_MHz": 0.427, "highest_NQR_line_MHz": 0.128}, "Mo2": {"Vzz_1e21_V_per_m2": -1.87, "asymmetry": 0.0, "isotope": "95Mo", "quadrupole_coupling_size_MHz": 0.994, "highest_NQR_line_MHz": 0.298}, "N": {"Vzz_1e21_V_per_m2": 0.61, "asymmetry": 0.0, "Vzz_axis": "along c", "isotope": "14N", "quadrupole_coupling_size_MHz": 0.301, "highest_NQR_line_MHz": 0.226}}}, "ground_state": {"method": "r²SCAN", "program": "dft", "energy_above_hull_meV_per_atom": 15, "magnetic_order": "none"}, "notes_on_the_results": {"notes": ["By Löwdin's projections, N's p orbital along the axis of Vzz holds 1.37 electrons, and the two across it 1.38 each on average. These counts move charge from anions to cations, so they compare only between sites with like neighbours, and to about 0.03 electron. In our tests an imbalance of under 0.2 electron followed the gradient poorly.", "At Mo1 and Mo2, a coarser mesh of k-points may change the gradient by up to a quarter, or by 0.04 × 10²¹ V/m² where it is small."]}, "run_times": {"this_property": ["r²SCAN single point with electric field gradients (5 atoms, 8,192 k-points): 7 s on 16 vCPUs (AMD EPYC).", "r²SCAN single point with electric field gradients (5 atoms, 4,624 k-points): 18 s on 4 vCPUs (AMD EPYC).", "r²SCAN single point (5 atoms, 2,000 k-points): 8 s on 4 vCPUs (AMD EPYC).", "Together these used 3.6 vCPU-minutes."]}}